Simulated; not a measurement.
{"formula": "HfTe", "space_group": "Pnma", "property": "plasma frequency and Fermi velocity", "method": {"name": "r²SCAN", "program": "The DFT code and BoltzTraP2 26.3.1", "known_error": "In our tests on 28 metals, its plasma frequencies missed the measured ones by 13% in the median and were mostly too high, most of all in the magnets Fe and FeSn, at 1.7 and 2.6 times the measured."}, "notes": ["BoltzTraP2 interpolated the bands from 475 irreducible k-points. The sums over the Fermi surface are at 300 K, without spin–orbit coupling. The plasma frequency is Drude's, unscreened. All electrons are taken to have one mean free path λ, which isn't calculated. Correlations that make electrons heavier are left out."], "caution": "The crystal's structure or ground state is in some doubt; see the notes after the results.", "structure": {"cell": {"a": 7.478, "b": 3.72, "c": 6.883}, "sites": [["Hf", "4c", 0.0089, 0.25, 0.1837], ["Te", "4c", 0.2049, 0.25, 0.5734]], "relaxed_in": "r²SCAN", "starting_structure": "a calculated one from the Alexandria database"}, "values": {"plasma_frequency_eV": 2.09, "rms_fermi_velocity_1e5_m_per_s": 3.35, "resistivity_times_mean_free_path_1e-16_ohm_m2": 41.0, "lowest_plasma_frequency_eV": 1.78, "highest_plasma_frequency_eV": 2.43, "resistivity_times_mean_free_path_along_best_axis_1e-16_ohm_m2": 29.7, "resistivity_times_mean_free_path_along_worst_axis_1e-16_ohm_m2": 59.7}, "ground_state": {"method": "r²SCAN", "program": "dft", "energy_above_hull_meV_per_atom": 54, "magnetic_order": "none"}, "notes_on_the_results": {"notes": ["The plasma frequency is 2.43 eV along b, 2.02 along c and 1.78 along a, with a root mean square of 2.09. On their own k-mesh, these sums have 0.36 states per eV and atom at the Fermi level.", "The resistivity times λ is 29.7 × 10⁻¹⁶ Ω m² along b, 43.9 along c and 59.7 along a, with a harmonic mean of 41.0.", "The remaining notes are on the crystal's structure and ground state.", "Another structure of this formula, one from Alexandria in space group P4/nmm, lies 27 meV per atom below the crystal."]}, "run_times": {"this_property": ["r²SCAN single point with band energies (8 atoms, 270 k-points, bands at 81 k-points): 23 s on 4 vCPUs (AMD EPYC).", "r²SCAN single point with band energies, 4 runs (8 atoms, 270 k-points): from 12 s (bands at 196 k-points) to 15 s (bands at 475 k-points) on 16 vCPUs (AMD EPYC), summing to 55 s.", "BoltzTraP2, band interpolation and Boltzmann transport, 3 runs (8 atoms, 4 bands): from 3 s (81 irreducible k-points) to 4 s (475 irreducible k-points) on 4 vCPUs (Intel Xeon), summing to 11 s.", "Together these used 17 vCPU-minutes."]}}